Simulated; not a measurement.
{"film": "amorphous In–Ga–Zn oxide (In:Ga:Zn = 3:1:1)", "defect": "one added H", "method": "Plane-wave PAW DFT in VASP 6.6.1, with the potentials In_d, Ga_d_GW, Zn, O and H, at 450 eV, in a periodic amorphous cell of about 72 metal atoms, made self-consistent at the one k-point (¼, ¼, ¼). Each run begins with a rough one in PBEsol, which in a charged cell gives a BRMIX warning, as it starts from neutral atoms. Every run is a single point at a structure that r²SCAN relaxed in our DFT code, in a cell that a learned potential had quenched. A defect's structure is a minimum from a search about one site. It needn't be the lowest there, nor its charge the stable one. The cell has one defect for about 100 O, and a uniform background cancels any charge. Its O are matched to the perfect film's by the least movement, which also names any vacant site, and a distance from the defect is from the nearest of that site and its H. The O K edge is the absorption of X-rays by one O's 1s electron, in the dipole approximation, as the mean of three polarisations. The cell is made self-consistent, without spin, with a whole 1s electron or half of one taken from that O and from the cell, in the meta-GGA r²SCAN or LAK. With that density held, the empty levels are found at four special k-points. A line's energy is its level, plus the cost in total energy of the whole hole in the same functional, plus one constant for each method, which puts crystalline ZnO's highest peak at 537.6 eV, the median of seven published spectra, which span 1.1 eV. Lines are Gaussians, 1 eV wide at half height, and there are no vibrations or excitations of a second electron. Everything is for 528 to 548 eV. The edge is where the cross-section first reaches 0.25 Mb, the mean energy is weighted by it, and a peak is a maximum that stands out by 3% of the highest. An initial-state shift is the depth of r²SCAN's 1s level with no hole, less the mean in the perfect cell. For that, the levels of the half of the atoms that lie furthest from the defect are aligned with the perfect cell's. The O is the hydroxyl's, or at a vacancy the one within 4 Å whose level the vacancy changes most, up or down. It's compared with the O at the same site of the perfect film. A film's spectrum would be the mean over all its O. The initial-state shifts aren't corrected for the charged defect's periodic images or background. In, Ga and Zn count as bonded to O within 2.65, 2.35 and 2.5 Å, and to H within 2.45, 2.2 and 2.25, and H to O within 1.3.", "film's_making": "The film is modelled by 8 cubic, periodic and stoichiometric cells of 168 atoms, with no surface and no hydrogen of their own. A learned potential cooled each from a melt, at 10 K/ps from 1,900 to 700 K, at no pressure. r²SCAN relaxed the cells to zero pressure, though a cube keeps a shear stress of about 1 GPa, and aged them: it put a vacancy (neutral, and +2) or a proton at each O, or a hydride beside each metal atom, relaxed, undid that and relaxed again, and kept any form that was over 0.04 eV lower with no O–O or metal–metal bond. A wider search can still find lower ones. A sputtered or ALD film isn't made so, and its structure may differ.", "known_errors": "At three sites in r²SCAN with a whole hole, a 3×3×3 mesh in place of the four k-points changed the cross-section by 1% on average, and moved the edge and peaks by at most 0.1 eV, though a faint peak can come or go. No larger cell was tried, and no second code has repeated a spectrum.", "lab_check": "Six measured peaks of crystalline β-Ga₂O₃, In₂O₃ and Mg(OH)₂ were compared with our nearest ones. On the scale that we had fixed beforehand, from the highest peaks of ZnO and MgO, r²SCAN's with a whole hole were 1.0 eV off on average, or 30% of the peaks' spacing, which misses our bar of 15%. That matched different peaks of MgO, so after seeing the spectra we set the scale here on ZnO alone. On it the miss is 0.5 eV (15%) with a whole hole in either functional, which is no fresh test. Half a hole does as well on the oxides, but gives no separate first peak in the hydroxide. The heights weren't checked, and we found no measured spectrum of a film like these or of a defect.", "series": "O K edges: added H atoms in amorphous In–Ga–Zn oxide (In:Ga:Zn = 3:1:1)", "cell": {"name": "cell 8, site 148", "atoms_with_no_defect": "In42 Ga14 Zn14 O98", "side_Å": 12.97, "film's_density_g/cm³": 6.27}, "charge": "+1", "hydrogen_is": "a hydroxyl", "atoms_within_4_Å_of_the_defect_or_described_below,_by_their_numbers_in_this_cell,_xyz_in_Å": "H 168: 0.00 0.00 0.00; O 148: -0.83 -0.52 -0.05; O 90: 1.85 -0.47 0.09; O 116: 0.43 2.14 0.08; Ga 50: -2.19 0.67 0.66; O 114: 0.10 0.45 -2.52; In 21: 0.90 -2.36 0.67; Ga 55: -1.56 -0.53 -2.03; O 151: -2.25 1.38 -1.19; In 30: 2.02 -0.68 -1.98; In 36: 2.38 1.63 0.38; In 0: -0.49 2.60 -1.72; O 140: 0.94 -1.64 2.59; O 84: -2.01 0.08 2.51; O 133: -2.16 2.43 1.29; O 167: -2.94 -1.53 -1.21; O 141: -0.68 -2.27 -2.66; In 14: -0.20 -0.21 3.62; O 154: 1.95 -2.86 -1.21; O 162: -0.62 -3.63 -0.12; O 149: 3.12 1.25 -1.70; In 34: -0.16 3.70 1.40; O 113: 2.97 1.06 2.43", "O": "atom 148", "is": "a hydroxyl's O", "neighbours_(and_how_many_O_each_metal_has)": "Ga at 1.93 Å (5 O), Ga at 2.11 Å (6 O), In at 2.62 Å (6 O); H at 0.982 Å", "from_the_defect_Å": 0.98, "in_the_perfect_film": "Ga at 1.85 Å (5 O), Ga at 1.95 Å (6 O), In at 2.16 Å (5 O)", "moved_from_there_Å": 0.15, "initial-state_shift_in_r²SCAN_eV": 0.4, "of_which_the_change_from_the_perfect_film_eV": 1.18, "absorption_in_the_perfect_film": {"cross-section_in_Mb_at_every_0.5_eV_from_528_eV": {"r²SCAN, whole hole": "0.00 0.00 0.00 0.00 0.01 0.03 0.07 0.13 0.24 0.42 0.64 0.88 1.00 0.97 0.79 0.68 0.71 0.75 0.75 0.72 0.65 0.60 0.58 0.61 0.61 0.56 0.58 0.65 0.62 0.54 0.48 0.45 0.44 0.40 0.36 0.33 0.30 0.28 0.27 0.28 0.31", "r²SCAN, half a hole": "0.00 0.00 0.00 0.01 0.03 0.06 0.10 0.16 0.25 0.37 0.50 0.65 0.92 1.09 0.92 0.77 0.81 0.88 0.94 0.87 0.76 0.70 0.73 0.77 0.70 0.66 0.74 0.82 0.79 0.68 0.60 0.58 0.55 0.50 0.45 0.39 0.35 0.32 0.31 0.33 0.36", "LAK, whole hole": "0.00 0.00 0.00 0.00 0.01 0.03 0.07 0.13 0.25 0.42 0.64 0.86 0.97 0.95 0.77 0.69 0.71 0.73 0.71 0.68 0.62 0.57 0.55 0.59 0.58 0.54 0.55 0.62 0.63 0.55 0.49 0.45 0.42 0.38 0.35 0.32 0.29 0.27 0.27 0.27 0.30"}, "peaks_in_eV_(and_Mb)": {"r²SCAN, whole hole": "534.2 (1.01), 536.7 (0.76), 539.7 (0.62), 541.6 (0.65)", "r²SCAN, half a hole": "534.4 (1.09), 537.0 (0.94), 539.4 (0.77), 541.6 (0.83)", "LAK, whole hole": "534.2 (0.98), 536.5 (0.73), 539.7 (0.60), 541.7 (0.64)"}, "edge_eV": {"r²SCAN, whole hole": 532.02, "r²SCAN, half a hole": 531.98, "LAK, whole hole": 532.01}, "mean_energy_eV": {"r²SCAN, whole hole": 538.66, "r²SCAN, half a hole": 538.98, "LAK, whole hole": 538.64}}, "absorption_with_the_defect": {"cross-section_in_Mb_at_every_0.5_eV_from_528_eV": {"r²SCAN, whole hole": "0.00 0.00 0.00 0.00 0.00 0.00 0.00 0.00 0.02 0.04 0.09 0.18 0.34 0.56 0.81 0.93 1.01 1.08 1.19 1.21 1.21 1.20 1.07 0.87 0.70 0.67 0.69 0.64 0.50 0.42 0.42 0.44 0.42 0.43 0.40 0.36 0.34 0.33 0.32 0.30 0.29", "r²SCAN, half a hole": "0.00 0.00 0.00 0.00 0.00 0.00 0.01 0.02 0.03 0.06 0.11 0.18 0.27 0.42 0.62 0.89 1.01 0.83 0.71 0.71 0.83 1.12 1.38 1.29 1.14 1.17 1.19 0.97 0.73 0.62 0.59 0.57 0.56 0.54 0.50 0.47 0.43 0.40 0.36 0.35 0.33", "LAK, whole hole": "0.00 0.00 0.00 0.00 0.00 0.00 0.00 0.00 0.01 0.04 0.08 0.16 0.30 0.52 0.77 0.92 1.03 1.11 1.22 1.25 1.19 1.15 1.03 0.85 0.67 0.62 0.64 0.63 0.51 0.41 0.40 0.44 0.44 0.44 0.42 0.37 0.34 0.33 0.31 0.30 0.29"}, "peaks_in_eV_(and_Mb)": {"r²SCAN, whole hole": "538.2 (1.22)", "r²SCAN, half a hole": "535.9 (1.01), 539.1 (1.39), 540.8 (1.21)", "LAK, whole hole": "537.3 (1.26), 543.7 (0.44)"}, "edge_eV": {"r²SCAN, whole hole": 533.75, "r²SCAN, half a hole": 533.89, "LAK, whole hole": 533.84}, "mean_energy_eV": {"r²SCAN, whole hole": 539.41, "r²SCAN, half a hole": 540.07, "LAK, whole hole": 539.44}}, "change_from_the_perfect_film_eV": {"edge": {"r²SCAN, whole hole": 1.73, "r²SCAN, half a hole": 1.91, "LAK, whole hole": 1.83}, "mean energy": {"r²SCAN, whole hole": 0.75, "r²SCAN, half a hole": 1.09, "LAK, whole hole": 0.8}}, "run_times": ["r²SCAN ground state, with core levels and field gradients, in VASP, 2 runs (168 to 169 atoms): 690 to 819 s each on 16 vCPUs (AMD EPYC).", "r²SCAN single point with a core hole, and its absorption at that density, in VASP, 2 runs (168 to 169 atoms): 2,088 to 2,875 s each on 16 vCPUs (AMD EPYC).", "r²SCAN single point with half a core hole, and its absorption at that density, in VASP, 2 runs (168 to 169 atoms): 2,230 to 2,546 s each on 16 vCPUs (AMD EPYC, Intel Xeon).", "LAK single point with a core hole, and its absorption at that density, in VASP, 2 runs (168 to 169 atoms): 2,512 to 2,643 s each on 16 vCPUs (AMD EPYC, Intel Xeon).", "LAK ground state, with core levels and field gradients, in VASP, 2 runs (168 to 169 atoms): 721 to 1,150 s each on 16 vCPUs (AMD EPYC, Intel Xeon)."]}